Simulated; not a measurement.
{"conductor": "Mo (bcc)", "grain_boundary": "asymmetric 40.5° boundary (5 -14 3)/(-5 -13 6) (Σ23)", "guest": "O", "series": ["One O atom in each repeat of the asymmetric 40.5° boundary (5 -14 3)/(-5 -13 6) (Σ23) of Mo (bcc)"], "method_of_the_energies": "Plane-wave PAW DFT in our DFT code, at 0 K, without vibrations or spin–orbit coupling. The periodic cell has 288 atoms, and two boundaries about 15 Å apart, which an inversion makes alike. r²SCAN relaxed its atoms (to 0.015 eV/Å, on a coarser mesh, and without the program's test for saddles) and its third vector. The energies are single points on a mesh of 14 k-points in the whole zone, in a single layer along the normal, with a Gaussian smearing of 0.15 eV extrapolated to none, and with the search for lower electronic states on. Those in PBEsol and RPBE are on r²SCAN's structures, scaled evenly to each method's own bulk volume. The plane waves fade out smoothly around 540 eV in r²SCAN, 510 eV in PBEsol and 510 eV in RPBE. The segregation energy is the cost of moving the guest to the boundary from the perfect crystal, so a negative one favours the boundary. In the perfect crystal the guest has the lowest of 3 forms that r²SCAN relaxed, in holes that a learned potential proposed or in an atom's place. That cell is fixed, and has 144 sites and 64 k-points. Any of the host's atoms that are gained or lost count at the bulk's energy. The clean boundary has the same cutoffs and k-points.", "method_of_the_resistance": "Landauer transmission at zero bias between two semi-infinite perfect crystals, from plane-wave PAW DFT in our DFT code, in r²SCAN, PBEsol and LAK (the meta-GGA of Lebeda, Aschebrock and Kümmel), all on one structure. The junction's potential comes from a slab of 433 atoms, with about 15 Å or more of each crystal, k-points that span 38 Å or more, a Gaussian smearing of 0.1 eV and no search for lower electronic states. Each crystal's potential comes from a bulk run of its own. The plane waves fade out smoothly around 540 eV in r²SCAN, 510 eV in PBEsol and 570 eV in LAK. The conductance per area, G, is averaged over the electrons' energies at 300 K, with the atoms at rest, and is summed over 42 inequivalent k-points in r²SCAN, on a fixed mesh of 10×8. With G₁ and G₂ the perfect crystals' ballistic conductances, the specific resistance is 1/G − (1/G₁ + 1/G₂)/2, a formula that takes the arriving electrons' directions to be randomised. 1 fΩ m² is 10⁻¹⁵ Ω m². The junction is one boundary of the periodic cell, cut midway to the next on each side, and not relaxed again. The program's second, refined self-consistent run was left out.", "structure_found_by": "The clean boundary is the lowest that r²SCAN relaxed after a search on learned potentials. The learned potential PET-MAD relaxed one O atom in each of 262 of the boundary's holes, which gave 86 unlike sites that lie within 4 Å of its plane and beside a disturbed atom. This series takes that potential's three lowest, and others spread evenly over its ranks. This one was number 1 from the lowest, and r²SCAN relaxed it, with no annealing. The guests repeat with the cell.", "tests": "For three lone O and C atoms at such boundaries in Ru and Cu, finer meshes at the boundary changed the segregation energy by at most 0.025 eV (2.5%). A finer sum over k-points, with 15 Å of each crystal in place of 11, changed the added resistance by at most 3% of itself. Thicker grains weren't tested with a guest. Without one, grains about 1.7 times as thick changed the resistance by 7% in MoSi2, by 4% in Cu and by under 2% in seven other conductors. On 15 ordered grain boundaries in 11 conductors, 25 Å of each crystal in the slab changed the resistance by at most 0.5%. As a second code, SIESTA with TBtrans repeated 21 of our smaller general boundaries and faults in PBEsol, on the same structures and by the same formula. Of those, 9 had guests, and all were drawn at random. Our DFT code's whole resistance differed from SIESTA's by a median 0.9%, and by at most 19%.", "lab_check": "We found no usable measurement of what a known amount of an impurity adds to a boundary's resistance. On elemental metals' clean boundaries this method missed its lab check, as in earlier studies, since real polycrystals resisted up to several times as much. These energies haven't been compared with measurements.", "geometry": {"chosen": "At random, from the boundaries with unlike planes on the two sides that fit a small periodic cell, are turned by over 15° and lie over 10° from a symmetric one, leaving out those near Σ3 to Σ11. It stands for a general boundary, but isn't a draw from a real film's.", "lower grain": {"plane": "(5 -14 3)", "along_x": "[-1 -1 -3]"}, "upper grain": {"plane": "(-5 -13 6)", "along_x": "[-1 -1 -3]"}, "disorientation_deg": 40.5, "that_smallest_equivalent_rotation's_axis_from_the_boundary's_normal_deg": 90, "sigma": 23, "largest_strain_of_either_grain_in_the_plane_percent": 0.0, "r²SCAN_lattice_constants_A": [3.151, 3.151, 3.151]}, "guests_per_nm2": 0.66, "segregation_energy_eV": {"r²SCAN": -2.51, "PBEsol": -2.44, "RPBE": -2.33}, "resistance": {"r²SCAN": {"specific_resistance_fOhm_m2": 0.954, "conductance_per_fOhm_m2": 0.5633, "perfect_crystal's_ballistic_conductance_per_fOhm_m2": {"lower grain": 1.23, "upper grain": 1.21}, "percent_of_channels_reflected": {"lower grain": 54.1, "upper grain": 53.4}, "percent_that_must_reflect_for_want_of_a_channel_at_the_same_wavevector_of_this_cell": {"lower grain": 4.0, "upper grain": 3.0}, "change_in_the_resistance_on_every_other_k_point_percent": 1.7}, "PBEsol": {"specific_resistance_fOhm_m2": 0.909, "conductance_per_fOhm_m2": 0.5864, "perfect_crystal's_ballistic_conductance_per_fOhm_m2": {"lower grain": 1.26, "upper grain": 1.25}, "percent_of_channels_reflected": {"lower grain": 53.6, "upper grain": 53.0}, "percent_that_must_reflect_for_want_of_a_channel_at_the_same_wavevector_of_this_cell": {"lower grain": 4.0, "upper grain": 3.0}, "change_in_the_resistance_on_every_other_k_point_percent": 1.0}, "LAK": {"specific_resistance_fOhm_m2": 1.01, "conductance_per_fOhm_m2": 0.5365, "perfect_crystal's_ballistic_conductance_per_fOhm_m2": {"lower grain": 1.18, "upper grain": 1.16}, "percent_of_channels_reflected": {"lower grain": 54.6, "upper grain": 53.9}, "percent_that_must_reflect_for_want_of_a_channel_at_the_same_wavevector_of_this_cell": {"lower grain": 4.0, "upper grain": 3.0}, "change_in_the_resistance_on_every_other_k_point_percent": 1.6}}, "its_range_across_methods_as_percent_of_their_mean": 10.6, "resistivity_that_one_such_boundary_across_a_line_every_10_nm_would_add_uOhm_cm": {"r²SCAN": 9.54, "PBEsol": 9.09, "LAK": 10.1}, "the_clean_boundary": {"r²SCAN_energy_J_m2": 2.13, "specific_resistance_fOhm_m2": {"r²SCAN": 0.928, "PBEsol": 0.891, "LAK": 0.975}}, "added_resistance": {"fOhm_m2": {"r²SCAN": 0.027, "PBEsol": 0.018, "LAK": 0.035}, "as_percent_of_the_clean": {"r²SCAN": 2.9, "PBEsol": 2.0, "LAK": 3.6}, "agreement": "Every method has the resistance rise.", "fOhm_m2_on_every_other_k_point": {"r²SCAN": 0.033, "PBEsol": 0.024, "LAK": 0.042}}, "the_boundary": {"about": "In r²SCAN, against the perfect crystal with as many atoms. An atom is disturbed if its dozen or so nearest neighbours lie, as a root mean square, over 0.27 Å from their places on either side. Those counts, the distances and the holes are of the host's atoms alone. A guest's neighbours reach to 1.25 times its shortest bond to another element, allowing for the atoms' sizes.", "guests": [{"height_over_the_boundary's_plane_A": 0.7, "neighbours_A": [["Mo", 2.03], ["Mo", 2.04], ["Mo", 2.09], ["Mo", 2.12], ["Mo", 2.13]], "Voronoi_volume_A3": 11.2, "Bader_charge_e": -1.24}], "the_guest_in_the_bulk": {"sort": "an added atom", "neighbours_A": [["Mo", 1.94], ["Mo", 1.94], ["Mo", 2.12], ["Mo", 2.2], ["Mo", 2.28], ["Mo", 2.42]], "Voronoi_volume_A3": 9.8, "Bader_charge_e": -1.28}, "farthest_that_a_host_atom_moved_A": 0.29, "with_the_guests": {"repeat's_area_A2": 150.6, "excess_volume_A3_per_A2": 0.27, "disturbed_atoms_per_nm2": 33.9, "thickness_of_their_layer_A": 5.7, "change_in_pairs_within_3.8_A_per_nm2": {"Mo–Mo": -13.3}, "shortest_distances_A": {"Mo–Mo": {"here": 2.41, "in_the_bulk": 2.73}}, "roomiest_hole's_distance_to_its_atoms_A": {"here": 2.18, "in_the_bulk": 1.76}}, "clean": {"repeat's_area_A2": 150.6, "excess_volume_A3_per_A2": 0.23, "disturbed_atoms_per_nm2": 34.5, "thickness_of_their_layer_A": 5.6, "change_in_pairs_within_3.8_A_per_nm2": {"Mo–Mo": -10.6}, "shortest_distances_A": {"Mo–Mo": {"here": 2.42, "in_the_bulk": 2.73}}, "roomiest_hole's_distance_to_its_atoms_A": {"here": 2.12, "in_the_bulk": 1.76}}}, "structure": {"repeat_in_the_plane_A": [[10.4499, 0.0, 0.0], [0.95, 14.4074, 0.0]], "lower_crystal": {"fills_the_heights_below_A": 0.0, "vectors_A": [[-5.225, 0.0, 0.0], [-0.95, -14.4074, 0.0], [0.475, -5.1992, 0.2078]], "atoms_A": [["Mo", 10.687, 9.803, -0.104]]}, "atoms_between_A": [["Mo", 0.707, 4.61, 0.068], ["Mo", 5.932, 4.61, 0.071], ["Mo", 7.367, 13.808, 0.331], ["Mo", 2.141, 13.808, 0.334], ["Mo", 7.836, 8.616, 0.526], ["Mo", 2.613, 8.612, 0.535], ["Mo", 8.312, 3.413, 0.697], ["Mo", 3.09, 3.415, 0.706], ["Mo", 9.736, 12.616, 0.956], ["Mo", 4.512, 12.617, 0.96], ["Mo", 10.213, 7.425, 1.15], ["Mo", 4.991, 7.425, 1.155], ["Mo", 0.241, 2.227, 1.325], ["Mo", 5.462, 2.228, 1.327], ["Mo", 6.885, 11.425, 1.594], ["Mo", 1.66, 11.423, 1.595], ["Mo", 7.359, 6.238, 1.748], ["Mo", 2.14, 6.237, 1.76], ["Mo", 7.844, 1.022, 1.962], ["Mo", 2.621, 1.024, 1.966], ["Mo", 9.256, 10.241, 2.213], ["Mo", 4.031, 10.242, 2.219], ["Mo", 9.742, 5.053, 2.365], ["Mo", 4.518, 5.052, 2.38], ["Mo", 11.161, 14.243, 2.587], ["Mo", 5.937, 14.242, 2.592], ["Mo", 6.412, 9.054, 2.846], ["Mo", 1.191, 9.055, 2.849], ["Mo", 6.885, 3.858, 2.958], ["Mo", 1.669, 3.856, 2.96], ["Mo", 8.32, 13.041, 3.272], ["Mo", 3.096, 13.045, 3.275], ["Mo", 8.777, 7.874, 3.42], ["Mo", 3.553, 7.871, 3.434], ["Mo", 9.276, 2.658, 3.576], ["Mo", 4.054, 2.657, 3.603], ["Mo", 10.661, 11.861, 3.871], ["Mo", 5.434, 11.864, 3.873], ["Mo", 0.728, 6.678, 4.042], ["Mo", 5.948, 6.673, 4.049], ["Mo", 6.421, 1.465, 4.214], ["Mo", 1.206, 1.473, 4.223], ["Mo", 7.825, 10.677, 4.516], ["Mo", 2.602, 10.673, 4.519], ["Mo", 8.287, 5.497, 4.617], ["Mo", 3.078, 5.48, 4.664], ["Mo", 8.824, 0.257, 4.882], ["Mo", 3.592, 0.261, 4.889], ["Mo", 10.188, 9.513, 5.122], ["Mo", 4.962, 9.513, 5.125], ["Mo", 10.716, 4.291, 5.237], ["Mo", 5.482, 4.293, 5.284], ["Mo", 1.663, 13.49, 5.46], ["Mo", 6.885, 13.491, 5.467], ["Mo", 7.854, 3.109, 5.744], ["Mo", 7.333, 8.291, 5.783], ["Mo", 2.111, 8.293, 5.792], ["Mo", 2.643, 3.113, 5.795], ["Mo", 9.761, 7.125, 6.188], ["Mo", 4.54, 7.107, 6.208], ["Mo", 9.178, 12.358, 6.377], ["Mo", 3.951, 12.365, 6.38], ["Mo", 10.224, 1.899, 6.47], ["Mo", 5.007, 1.902, 6.511], ["Mo", 6.248, 11.121, 6.733], ["Mo", 1.024, 11.128, 6.733], ["Mo", 1.638, 5.972, 7.071], ["Mo", 6.842, 5.983, 7.085], ["Mo", 7.44, 0.806, 7.114], ["Mo", 2.199, 0.838, 7.148], ["Mo", 9.222, 4.679, 7.353], ["Mo", 8.779, 9.843, 7.389], ["Mo", 3.559, 9.835, 7.391], ["Mo", 3.911, 4.592, 7.568], ["Mo", 5.964, 13.936, 7.793], ["Mo", 11.228, 13.935, 7.819], ["Mo", 1.463, 3.354, 8.02], ["Mo", 6.706, 3.345, 8.036], ["Mo", 5.961, 9.006, 8.311], ["Mo", 0.727, 9.017, 8.327], ["Mo", 4.268, 6.914, 8.671], ["Mo", 9.493, 6.919, 8.672], ["Mo", 7.432, 11.607, 8.947], ["Mo", 2.224, 11.59, 8.949], ["O", 8.599, 3.595, 8.962], ["Mo", 8.726, 13.821, 9.195], ["Mo", 3.509, 13.852, 9.204], ["Mo", 3.996, 1.922, 9.207], ["Mo", 9.239, 1.687, 9.219], ["Mo", 5.316, 4.323, 9.743], ["Mo", 10.441, 4.3, 9.755], ["Mo", 1.545, 6.445, 9.786], ["Mo", 6.796, 6.536, 9.833], ["Mo", 3.042, 8.79, 9.928], ["Mo", 8.271, 8.811, 9.934], ["Mo", 4.583, 11.089, 9.937], ["Mo", 9.809, 11.083, 9.942], ["Mo", 5.924, 13.441, 10.382], ["Mo", 1.136, 1.387, 10.39], ["Mo", 11.169, 13.393, 10.4], ["Mo", 6.348, 1.375, 10.41], ["Mo", 2.538, 3.683, 10.749], ["Mo", 7.734, 3.722, 10.857], ["Mo", 3.92, 6.014, 11.099], ["Mo", 9.152, 6.064, 11.131], ["Mo", 10.64, 8.327, 11.182], ["Mo", 5.412, 8.326, 11.188], ["Mo", 1.653, 10.575, 11.321], ["Mo", 6.871, 10.592, 11.321], ["Mo", 3.076, 12.933, 11.594], ["Mo", 8.297, 12.928, 11.595], ["Mo", 3.522, 0.881, 11.744], ["Mo", 8.744, 0.87, 11.745], ["Mo", 4.913, 3.163, 12.071], ["Mo", 10.15, 3.162, 12.09], ["Mo", 1.119, 5.504, 12.293], ["Mo", 6.346, 5.515, 12.322], ["Mo", 2.552, 7.808, 12.454], ["Mo", 7.776, 7.832, 12.479], ["Mo", 4.006, 10.128, 12.582], ["Mo", 9.236, 10.131, 12.588], ["Mo", 5.429, 12.429, 12.775], ["Mo", 10.655, 12.425, 12.783], ["Mo", 0.678, 0.366, 13.008], ["Mo", 5.897, 0.368, 13.01], ["Mo", 2.074, 2.664, 13.231], ["Mo", 7.293, 2.659, 13.257], ["Mo", 3.497, 4.984, 13.518], ["Mo", 8.721, 4.988, 13.542], ["Mo", 4.917, 7.322, 13.713], ["Mo", 10.154, 7.319, 13.717], ["Mo", 1.143, 9.622, 13.865], ["Mo", 6.367, 9.624, 13.866], ["Mo", 2.578, 11.931, 14.033], ["Mo", 7.803, 11.936, 14.038], ["Mo", 4.006, 14.274, 14.26], ["Mo", 9.236, 14.269, 14.27], ["Mo", 4.455, 2.166, 14.502], ["Mo", 9.682, 2.161, 14.514], ["Mo", 0.656, 4.489, 14.759], ["Mo", 5.874, 4.49, 14.769], ["Mo", 2.074, 6.81, 14.961], ["Mo", 7.303, 6.812, 14.971], ["Mo", 3.51, 9.113, 15.122], ["Mo", 8.737, 9.125, 15.134]], "upper_crystal": {"fills_the_heights_above_A": 15.232, "vectors_A": [[-5.225, 0.0, 0.0], [-0.95, -14.4074, 0.0], [1.425, 2.3177, 0.2078]], "atoms_A": [["Mo", 8.736, 9.119, 15.128]]}}, "run_times": ["relaxations of the guest in the boundary's holes, on the learned potential PET-MAD (288 atoms): 1,508 s on 32 vCPUs (AMD EPYC).", "r²SCAN relaxation of the boundary with its guest, in our DFT code (288 atoms): 19 s on one H200.", "r²SCAN single points of the grains' perfect crystals, in our DFT code, 2 runs (1 atoms): 8 to 12 s each on one H200.", "r²SCAN relaxation of the clean boundary, in our DFT code (286 atoms): 16 s on one H200.", "relaxations of the guest in the perfect crystal's holes, on the learned potential PET-MAD (145 atoms): 72 s on 32 vCPUs (AMD EPYC).", "r²SCAN relaxation of the guest in the perfect crystal, in our DFT code, 3 runs (144 to 145 atoms): 22 to 33 s each on one H200.", "r²SCAN single point of the perfect supercell, in our DFT code, 2 runs (144 atoms): 8 to 79 s each on one H200.", "r²SCAN single point of the guest in the perfect crystal, in our DFT code (145 atoms): 90 s on one H200.", "PBEsol relaxation of the bulk, in our DFT code (1 atoms): 7 s on 16 vCPUs (AMD EPYC).", "PBEsol single point of the guest in the perfect crystal, in our DFT code (145 atoms): 57 s on one H200.", "PBEsol single point of the perfect supercell, in our DFT code (144 atoms): 38 s on one H200.", "RPBE relaxation of the bulk, in our DFT code (1 atoms): 9 s on 16 vCPUs (AMD EPYC).", "RPBE single point of the guest in the perfect crystal, in our DFT code (145 atoms): 58 s on one H200.", "RPBE single point of the perfect supercell, in our DFT code (144 atoms): 38 s on one H200.", "r²SCAN single point of the bicrystal with its guests, in our DFT code (288 atoms): 172 s on one H200.", "PBEsol single point of the bicrystal with its guests, in our DFT code (288 atoms): 82 s on one H200.", "PBEsol single points of the grains' perfect crystals, in our DFT code (1 atoms): 18 s on one H200.", "RPBE single point of the bicrystal with its guests, in our DFT code (288 atoms): 85 s on one H200.", "RPBE single points of the grains' perfect crystals, in our DFT code (1 atoms): 10 s on one H200.", "r²SCAN single point of the bicrystal, in our DFT code (286 atoms): 163 s on one H200.", "PBEsol single point of the bicrystal, in our DFT code (286 atoms): 86 s on one H200.", "RPBE single point of the bicrystal, in our DFT code (286 atoms): 91 s on one H200.", "r²SCAN transmission in our DFT code, 2 runs (432 to 433 atoms): 552 to 554 s each on one H200.", "PBEsol transmission in our DFT code, 2 runs (432 to 433 atoms): 515 to 567 s each on one H200.", "LAK transmission in our DFT code, 2 runs (432 to 433 atoms): 592 to 610 s each on one H200.", "r²SCAN relaxation of the boundary with its guests taken out again, in our DFT code (286 atoms): 22 s on one H200."]}